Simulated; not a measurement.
{"material": "amorphous SiO₂/largely crystalline HfO₂ with an oxide layer of 75% Al and 25% Sn", "family": "dipole layers between amorphous silica and largely crystalline hafnia", "design": {"dopant": "Sn", "codopant": "Al", "share": 75}, "added_cations_1e14_per_cm2": {"Al": 5.44, "Sn": 1.81}, "method": "Learned potentials made this structure. NEP89 quenched the two films, and PET-MAD relaxed them, and then, with every mass set to 25 u, melted the middle of the stack at 5000 K, held it at 3200 K for 4.5 ps, cooled it to 1400 K in 9 ps and then to 100 K, and relaxed it. r²SCAN at 500 eV (PAW, Γ point, dipole correction) then relaxed it for up to 12 steps, towards 0.12 eV/Å. Atoms tagged 0 stayed where the potentials put them, and those tagged 2 moved as one body. The undoped stacks' and crystalline oxides' values were calculated beforehand in the DFT code, with the same PAW files. A threshold shift is the vacuum step of a blank, which is the same stack with a layer of HfO₂, less this stack's.", "check_against_measurements": "This method missed its check: for six elements, differences between mean shifts were 0.32 V off, where 0.25 was allowed and predicting no change gives 0.44. That supports a large change's direction, and not its size. The other quantities are unchecked. Measured with Al alone, in other stacks: +40 mV for each 10¹⁴/cm² (Suarez-Segovia et al., IEEE Electron Device Letters), and +0.12 V for 0.56 nm of its oxide (Zheng et al., IEEE Transactions on Electron Devices, 2022). No measured shift was compared for Sn.", "limits": "There is no silicon channel, gate metal or fixed charge, and the layer was put at the interface by hand. The potentials have no explicit long-range electrostatics. PET-MAD's energies favour large dipoles more than r²SCAN's do, so it probably exaggerates differences between layers. The slab's free faces can set its gap. The melt's height is fixed by an assumed volume for each oxide, which the added thickness mostly repeats.", "note": "This is one small glass. Its step scatters from glass to glass by 0.6 to 1.2 V, depending on the layer, so only the mean of many is a prediction. A state's shares are as the DFT code divides it among the atoms, and another division would give other shares.", "zero_of_the_shifts": "The blank only adds HfO₂ to HfO₂, which should shift nothing, yet its vacuum step lies 0.26 ± 0.05 V from that of the stack with no layer, for an unknown cause. So the zero of these shifts is unsure by about that much, and those from the blank were mostly more negative than the measured ones. This layer's mean shift is negative from the blank and positive from the stack with no layer, so the calculation doesn't show which way it moves a threshold.", "threshold_shift_of_all_cells_V": {"mean": -0.05, "standard_error": 0.076, "cells": 117, "mean_from_the_stack_with_no_layer": 0.253}, "r2SCAN": {"vacuum_step_hafnia_less_silica_eV": -1.53, "slab_gap_eV": 0.691, "highest_filled_state_shares": {"O": 0.94, "Si": 0.01, "Hf": 0.01, "Al": 0.04, "Sn": 0.0}, "lowest_empty_state_shares": {"O": 0.54, "Si": 0.03, "Hf": 0.01, "Al": 0.01, "Sn": 0.4}, "threshold_shift_V": -0.469, "largest_force_left_eV_per_angstrom": 1.081, "dopants": {"Al": {"effective_coordination_number": 3.63, "oxygen_bond_angstrom": 1.76, "share_of_its_oxygens_on_Si": 0.35, "share_of_its_oxygens_on_Hf": 0.5}, "Sn": {"effective_coordination_number": 4.11, "oxygen_bond_angstrom": 2.019, "share_of_its_oxygens_on_Si": 0.44, "share_of_its_oxygens_on_Hf": 0.33}}, "Si_O_Si_bridges": 43, "oxygens_on_one_Si": 10, "O_O_bonds": 0}, "HSE06_on_that_structure": {"vacuum_step_hafnia_less_silica_eV": -1.605, "slab_gap_eV": 1.753}, "structure_from_the_learned_potentials": {"cell_angstrom": [10.5, 10.5, 29.0], "elements": "O O O O Si O O Si O O O Si O O Si O O Si O O O O O O O O O O Si O Si O Si O O Si O Si O O O O Si O Si O O Si O O Si Si Si O O Si O O O O O Si Si O Si Si O Si Si Si O O O O O O O O O O O Hf Hf O Hf Hf O O O O O O O O O O O O O Hf O Hf O Hf O O O Hf O O O O Hf O O O O O Hf O Hf O Hf Hf Hf Hf Hf Hf Hf Hf O O O Hf Hf O O Hf O O O Hf O Hf Al O Al Al O Al O O O Sn Al O O O Sn O Al O O O O", "tags": "101111010100111100110011010010011000100010010101010101110000000101001001112111112221212111222121222222121211122211112212112111112122122222221112111111111111111111111", "positions_angstrom": [[1.514, 0.907, 12.756], [8.316, 8.392, 5.648], [4.539, 6.604, 12.26], [0.793, 10.349, 15.062], [1.41, 2.181, 11.769], [8.456, 4.445, 12.597], [6.318, 6.711, 5.469], [4.426, 2.79, 11.489], [1.421, 1.264, 5.723], [6.276, 0.28, 10.761], [6.534, 1.057, 6.148], [5.37, 5.598, 6.161], [3.892, 9.753, 10.37], [4.339, 5.342, 9.886], [6.77, 0.08, 14.961], [0.065, 2.969, 12.15], [9.181, 1.003, 5.789], [1.27, 0.757, 9.02], [7.179, 0.129, 13.344], [7.966, 2.045, 11.748], [0.269, 9.429, 5.924], [5.67, 9.144, 5.956], [8.611, 7.193, 12.49], [3.167, 7.564, 9.045], [2.613, 5.385, 7.764], [6.694, 6.348, 10.794], [7.86, 4.992, 8.325], [8.038, 2.604, 7.506], [5.268, 5.688, 11.211], [3.978, 0.631, 5.924], [2.709, 4.539, 6.38], [9.25, 6.259, 10.134], [2.637, 8.689, 10.146], [3.137, 3.019, 6.677], [5.168, 0.045, 8.221], [8.206, 8.943, 8.548], [3.197, 1.274, 14.781], [0.126, 0.5, 6.307], [1.202, 4.577, 5.788], [2.591, 0.856, 8.093], [1.214, 1.814, 10.197], [9.595, 8.329, 7.969], [6.825, 8.054, 6.23], [2.217, 7.938, 11.485], [2.78, 1.459, 6.592], [4.476, 1.914, 10.114], [8.992, 4.563, 5.986], [8.141, 7.125, 10.96], [10.44, 6.802, 5.995], [5.347, 4.098, 11.665], [10.389, 5.257, 6.468], [1.625, 1.114, 14.386], [3.793, 6.082, 8.605], [5.847, 9.281, 15.147], [9.237, 3.637, 10.095], [6.748, 1.056, 12.11], [3.939, 5.173, 5.492], [8.042, 10.459, 7.982], [7.034, 8.044, 7.859], [0.086, 0.824, 7.919], [4.993, 6.322, 7.561], [9.786, 8.22, 6.354], [7.77, 4.099, 6.976], [8.114, 8.591, 10.139], [9.235, 4.966, 9.195], [4.929, 0.343, 9.816], [6.305, 4.276, 6.317], [5.329, 0.082, 6.598], [9.034, 3.301, 11.686], [7.97, 1.132, 6.871], [10.423, 5.112, 8.103], [1.435, 9.719, 9.614], [7.632, 3.713, 16.19], [4.58, 3.652, 19.919], [5.742, 7.131, 23.477], [1.884, 7.079, 19.533], [9.864, 3.617, 19.843], [7.087, 0.103, 19.612], [10.354, 3.138, 17.378], [3.18, 8.417, 14.112], [8.505, 1.88, 21.714], [1.785, 8.877, 23.103], [4.371, 0.128, 22.004], [8.185, 10.432, 15.789], [9.618, 3.63, 22.004], [6.27, 5.082, 15.916], [5.783, 5.374, 21.521], [4.498, 6.483, 15.728], [7.117, 3.831, 19.503], [7.275, 6.134, 14.685], [8.184, 7.126, 23.529], [2.932, 0.128, 23.528], [3.256, 5.378, 21.715], [7.588, 8.843, 17.936], [0.491, 7.13, 23.475], [4.832, 1.853, 17.994], [5.742, 3.627, 23.478], [0.534, 8.876, 21.518], [2.933, 3.627, 23.531], [1.784, 5.377, 23.103], [8.184, 0.127, 23.527], [7.037, 8.876, 23.104], [2.435, 5.762, 13.816], [1.785, 1.875, 23.103], [4.682, 7.142, 19.92], [0.533, 5.378, 21.517], [4.594, 0.046, 19.96], [3.55, 0.151, 18.236], [2.321, 1.801, 17.983], [3.255, 1.879, 21.714], [8.507, 8.877, 21.714], [8.504, 5.379, 21.713], [5.887, 5.516, 19.382], [4.942, 4.852, 17.686], [2.389, 4.51, 16.437], [9.789, 7.092, 19.926], [8.183, 3.629, 23.531], [5.783, 1.87, 21.521], [4.176, 8.451, 15.733], [0.532, 1.869, 21.519], [3.491, 3.504, 18.147], [4.862, 9.113, 17.776], [7.035, 1.876, 23.105], [6.028, 8.832, 19.388], [8.51, 3.888, 17.937], [0.7, 5.497, 19.445], [0.56, 1.958, 19.085], [8.702, 7.206, 18.271], [4.37, 3.629, 22.007], [6.229, 1.951, 19.436], [2.933, 7.127, 23.528], [5.783, 8.875, 21.521], [1.954, 10.155, 19.395], [9.621, 0.128, 22.002], [7.036, 5.377, 23.105], [3.255, 8.878, 21.714], [0.492, 3.63, 23.473], [4.37, 7.13, 22.004], [5.743, 0.129, 23.477], [0.492, 0.128, 23.475], [7.88, 1.908, 18.116], [8.635, 0.076, 18.112], [9.96, 5.599, 17.824], [9.621, 7.128, 22.002], [1.752, 8.657, 20.163], [0.882, 2.497, 14.735], [0.889, 9.833, 16.783], [8.659, 5.809, 13.66], [10.052, 8.634, 17.017], [2.983, 7.17, 12.885], [2.591, 9.445, 16.82], [9.995, 5.458, 14.801], [5.991, 1.42, 15.312], [0.513, 4.12, 15.741], [4.677, 2.167, 14.519], [7.328, 5.77, 17.68], [4.686, 3.904, 14.918], [9.75, 0.401, 19.859], [9.427, 8.953, 14.853], [1.91, 3.904, 19.308], [3.411, 5.204, 15.097], [0.031, 0.639, 17.565], [2.864, 2.97, 11.906], [7.187, 7.124, 19.706], [5.261, 1.839, 12.654]]}, "structure_after_r2SCAN": {"cell_angstrom": [10.5, 10.5, 29.0], "elements": "O O O O Si O O Si O O O Si O O Si O O Si O O O O O O O O O O Si O Si O Si O O Si O Si O O O O Si O Si O O Si O O Si Si Si O O Si O O O O O Si Si O Si Si O Si Si Si O O O O O O O O O O O Hf Hf O Hf Hf O O O O O O O O O O O O O Hf O Hf O Hf O O O Hf O O O O Hf O O O O O Hf O Hf O Hf Hf Hf Hf Hf Hf Hf Hf O O O Hf Hf O O Hf O O O Hf O Hf Al O Al Al O Al O O O Sn Al O O O Sn O Al O O O O", "tags": "101111010100111100110011010010011000100010010101010101110000000101001001112111112221212111222121222222121211122211112212112111112122122222221112111111111111111111111", "positions_angstrom": [[1.41, 0.755, 12.414], [8.316, 8.392, 5.648], [4.539, 6.649, 12.175], [0.61, 9.821, 14.454], [1.391, 2.187, 11.655], [8.343, 4.414, 12.416], [6.318, 6.711, 5.469], [4.424, 2.767, 11.447], [1.421, 1.264, 5.723], [6.308, 0.321, 10.506], [6.534, 1.057, 6.148], [5.37, 5.598, 6.161], [3.865, 9.77, 10.384], [4.453, 5.354, 9.853], [6.631, -0.461, 14.47], [0.067, 2.984, 12.112], [9.181, 1.003, 5.789], [1.27, 0.757, 9.02], [7.118, -0.218, 12.911], [8.028, 1.94, 11.719], [0.269, 9.429, 5.924], [5.67, 9.144, 5.956], [8.837, 7.273, 12.673], [3.182, 7.566, 9.045], [2.613, 5.385, 7.764], [6.8, 6.363, 11.012], [7.86, 4.992, 8.325], [8.038, 2.604, 7.506], [5.304, 5.681, 11.215], [3.978, 0.631, 5.924], [2.709, 4.539, 6.38], [9.292, 6.218, 10.236], [2.619, 8.686, 10.13], [3.137, 3.019, 6.677], [5.168, 0.045, 8.221], [8.206, 8.943, 8.548], [3.055, 0.832, 14.483], [0.126, 0.5, 6.307], [1.202, 4.577, 5.788], [2.591, 0.856, 8.093], [1.211, 1.941, 10.074], [9.595, 8.329, 7.969], [6.825, 8.054, 6.23], [2.132, 7.866, 11.409], [2.78, 1.459, 6.592], [4.426, 1.942, 10.049], [8.992, 4.563, 5.986], [8.215, 7.147, 10.998], [10.44, 6.802, 5.995], [5.333, 4.08, 11.679], [10.389, 5.257, 6.468], [1.492, 0.742, 14.038], [3.793, 6.082, 8.605], [5.764, 8.72, 14.585], [9.234, 3.6, 10.035], [6.76, 0.969, 11.894], [3.939, 5.173, 5.492], [8.042, 10.459, 7.982], [7.034, 8.044, 7.859], [0.086, 0.824, 7.919], [4.993, 6.322, 7.561], [9.786, 8.22, 6.354], [7.77, 4.099, 6.976], [8.168, 8.577, 10.176], [9.235, 4.966, 9.195], [4.859, 0.364, 9.752], [6.305, 4.276, 6.317], [5.329, 0.082, 6.598], [9.037, 3.24, 11.603], [7.97, 1.132, 6.871], [10.423, 5.112, 8.103], [1.416, 9.741, 9.645], [7.646, 3.29, 15.747], [4.419, 3.203, 19.501], [5.606, 6.704, 23.073], [1.727, 6.72, 19.14], [9.729, 3.203, 19.461], [7.0, -0.396, 19.262], [10.161, 2.367, 17.112], [2.897, 8.081, 14.045], [8.368, 1.452, 21.31], [1.648, 8.449, 22.699], [4.235, -0.299, 21.6], [8.131, 9.827, 15.154], [9.482, 3.202, 21.6], [6.216, 4.608, 15.612], [5.646, 4.947, 21.117], [4.442, 5.999, 15.361], [6.958, 3.272, 19.172], [7.355, 5.952, 14.707], [8.048, 6.698, 23.125], [2.796, -0.3, 23.124], [3.119, 4.951, 21.312], [7.718, 8.377, 17.486], [0.355, 6.702, 23.071], [4.67, 1.398, 17.545], [5.606, 3.2, 23.075], [0.398, 8.448, 21.114], [2.796, 3.2, 23.127], [1.648, 4.95, 22.699], [8.047, -0.3, 23.123], [6.9, 8.449, 22.7], [2.444, 5.391, 13.416], [1.648, 1.448, 22.699], [4.577, 6.711, 19.494], [0.396, 4.951, 21.113], [4.504, -0.348, 19.527], [3.393, -0.284, 17.83], [2.174, 1.342, 17.532], [3.119, 1.452, 21.311], [8.37, 8.45, 21.31], [8.368, 4.951, 21.309], [5.759, 5.019, 19.023], [4.872, 4.368, 17.288], [2.282, 4.036, 16.084], [9.629, 6.573, 19.422], [8.047, 3.202, 23.127], [5.646, 1.442, 21.117], [4.159, 7.95, 15.442], [0.396, 1.441, 21.115], [3.375, 3.042, 17.726], [4.853, 8.753, 17.334], [6.899, 1.448, 22.701], [5.932, 8.361, 18.999], [8.367, 3.28, 17.67], [0.618, 5.064, 19.077], [0.549, 1.441, 18.784], [8.558, 6.615, 17.779], [4.233, 3.201, 21.603], [6.028, 1.417, 19.051], [2.796, 6.7, 23.125], [5.647, 8.448, 21.117], [1.868, 9.86, 19.142], [9.485, -0.299, 21.598], [6.899, 4.95, 22.701], [3.119, 8.45, 21.31], [0.356, 3.202, 23.069], [4.234, 6.702, 21.6], [5.606, -0.299, 23.073], [0.355, -0.3, 23.071], [7.598, 1.389, 17.627], [8.538, -0.329, 17.804], [9.951, 4.967, 17.35], [9.484, 6.701, 21.598], [1.649, 8.298, 19.797], [0.675, 1.992, 14.584], [0.812, 9.088, 16.15], [8.691, 5.451, 13.728], [10.096, 7.778, 15.807], [2.883, 6.935, 12.712], [2.479, 8.895, 16.519], [10.11, 4.978, 14.538], [5.876, 0.831, 14.99], [0.342, 3.618, 15.66], [4.569, 1.699, 14.297], [7.247, 5.135, 17.402], [4.588, 3.433, 14.651], [9.63, 0.048, 19.46], [9.354, 8.643, 14.149], [1.767, 3.427, 18.884], [3.293, 4.758, 14.731], [-0.057, -0.323, 17.17], [2.873, 2.871, 11.935], [7.062, 6.67, 19.21], [5.292, 1.705, 12.496]]}, "run_times": ["melt and quench of 2 cells with the learned potential PET-MAD, 64 runs (165 atoms): 2,051 to 6,573 s each on 4 vCPUs (AMD EPYC, Intel Xeon).", "r²SCAN relaxation, 127 runs (165 atoms): 98 to 1,062 s each on 16 vCPUs (AMD EPYC, Intel Xeon).", "HSE06 single point, 3 runs (165 atoms): 389 to 684 s each on 16 vCPUs (AMD EPYC)."]}